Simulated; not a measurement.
{"material": "PdPb₂ on GaN(000-1)", "family": "contacts to nitride semiconductors", "design": {"semiconductor": "GaN", "face": "(000-1)", "contact": "PdPb2"}, "name": "PdPb₂ on GaN(000-1)", "semiconductor": "GaN", "semiconductor_face": "(000-1)", "contact": "PdPb2", "contact_structure": "relaxed from COD 1524520", "contact_space_group": "I4/mcm", "spin": "none, so any magnetic order is left out", "terminating_element": null, "segregated_element": null, "method": "Periodic cells of alternating semiconductor and contact, each with two interfaces and its own orientation of the contact, which takes the strain. The learned potential PET-MAD chose each cell's endings and arrangement. Our DFT code then relaxed all but the semiconductor's middle in r²SCAN (PAW, 480 eV). A barrier joins r²SCAN's Fermi level to the bulk's HSE06 band edges through the electrostatic potential in that middle, with spin–orbit coupling in the valence edge. It is the named face's, and the interface energy is the mean of that face's and the opposite one's. The interface energy is against the bulk semiconductor and the strained contact, whose strain energy is the learned potential's, at the chemical potentials given, which are in the middle of any range that is left free, and against the pure element for any added atoms. That with no reservoir has each cell at the potentials that favour it least, of those that the two crystals allow. A relaxation has settled once its forces are under 0.12 eV/Å and the next step promises under 0.03 eV, or once they are under 0.35 eV/Å and two steps have gained under 0.03 eV.", "check_against_measurements": {"summary": "This method failed its comparison with measurements on such contacts. Against published electron barriers of 13 contacts on GaN and AlN, it was 1.16 eV off (root mean square), though studies of n-type and p-type layers differ by more than that among themselves. Within one study, the difference between two contacts was 1.00 eV off, which is worse than the 0.42 eV of predicting none. AlGaN₂, BN, most compounds and interface energies are unchecked. That comparison came before the search was made to favour stoichiometric faces, and a rerun of most of its cases was still worse than predicting none. The calculated gaps of GaN and AlN are 3.15 and 5.61 eV, against a measured 3.43 (Liu et al., MRS Proceedings) and 6.02 (Physical Review B 82, 075208, 2010). So these values are this method's, and aren't known to be a real contact's.", "properties": {}}, "notes": ["on this polar face the barrier is rough, as the potential's slope in the semiconductor's middle is followed in a straight line to the face", "every interface is clean and at 0 K; the search lets the outer 3 to 4 Å of each crystal mix, which for a reactive metal can take up most or all of the contact, as that may be only 11 Å thick", "the search is short and can miss the lowest arrangement, and the barriers have no image lowering or band bending", "the k-mesh is shifted to leave out the zone's centre, so states at a band's very edge aren't sampled; a negative barrier means that the Fermi level lies in the band, and its size is rough", "VASP supplied the band edges' small steps from the k-mesh to the true extrema, and the spin–orbit shift", "in choosing the cells, any more or less N than a stoichiometric face has was priced at whichever end of the semiconductor's range of chemical potentials favours it least", "the search could add or remove outer atoms, so the element that meets the contact needn't be the one that usually ends this face"], "electron_barrier_eV": 2.08, "hole_barrier_eV": 1.07, "hse06_band_gap_eV": 3.15, "interface_energy_J_per_m2": 1.38, "interface_energy_with_no_reservoir_J_per_m2": 1.53, "values_are": "means over the cells", "cells_without_a_result": 0, "barrier_standard_error_eV": 0.16, "barrier_standard_error_is": "from the 0.27 eV by which such a contact's cells usually scatter", "chemical_potentials_against_the_elements_eV": {"Ga": -0.65, "N": -0.65, "Pd": -0.33, "Pb": -0.17}, "cells": [{"contact_face": "(110)", "contact_strains_percent": [-2.4, -6.5], "area_angstrom2": 26.4, "formula": "Ga27N27Pb12Pd8", "electron_barrier_eV": 2.06, "hole_barrier_eV": 1.1, "interface_energy_J_per_m2": 1.2, "rough_electron_barrier_at_the_opposite_face_eV": 1.21, "k_mesh": [6, 6, 1], "largest_force_eV_per_angstrom": 0.073, "relaxation_settled": true, "thickest_mixed_layer_angstrom": 0.0, "contact_atoms": 20, "contact_atoms_over_3.6_angstrom_from_the_semiconductors": 13, "structure_from_the_learned_potential": {"lattice_angstrom": [[4.783, 2.761, 0.0], [-4.783, 2.761, 0.0], [3.767, -0.171, 41.044]], "species": ["Pb", "Pb", "Pb", "Pd", "Pd", "Pd", "Ga", "Ga", "Ga", "N", "N", "N", "Ga", "Ga", "Ga", "N", "N", "N", "Ga", "Ga", "Ga", "N", "N", "N", "Ga", "Ga", "Ga", "N", "N", "N", "Ga", "Ga", "Ga", "N", "N", "N", "Ga", "Ga", "Ga", "N", "N", "N", "Ga", "Ga", "Ga", "N", "N", "N", "Ga", "Ga", "Ga", "N", "N", "N", "Ga", "Ga", "Ga", "N", "N", "N", "Pd", "Pb", "Pb", "Pb", "Pb", "Pd", "Pd", "Pb", "Pb", "Pb", "Pb", "Pd", "Pd", "Pb"], "cartesian_positions_angstrom": [[2.523, 3.998, -15.667], [-0.674, 4.072, -15.662], [0.927, 1.271, -13.704], [-1.461, 2.646, -13.19], [0.915, 4.057, -12.932], [3.288, 2.646, -12.876], [1.624, 2.794, -10.726], [-1.589, 2.757, -10.722], [-0.016, 5.477, -10.721], [1.578, 0.926, -10.115], [0.006, 3.658, -10.029], [-1.575, 0.926, -10.024], [1.588, 0.921, -8.12], [0.002, 3.674, -8.074], [-1.59, 0.919, -8.072], [0.006, -0.003, -7.464], [-1.605, 2.765, -7.467], [1.597, 2.751, -7.464], [-1.598, 2.764, -5.506], [0.004, 0.0, -5.504], [1.596, 2.757, -5.504], [-3.189, 3.681, -4.871], [3.189, 3.681, -4.877], [0.0, 3.68, -4.877], [-3.188, 3.682, -2.917], [3.188, 3.682, -2.917], [0.0, 3.682, -2.917], [-1.594, 2.761, -2.277], [0.0, 0.0, -2.277], [1.594, 2.761, -2.277], [-1.594, 2.761, -0.32], [0.0, 0.0, -0.32], [1.594, 2.761, -0.32], [-3.188, 3.682, 0.32], [3.188, 3.682, 0.32], [0.0, 3.682, 0.32], [-3.188, 3.682, 2.277], [3.188, 3.682, 2.277], [0.0, 3.682, 2.277], [-1.594, 2.761, 2.917], [0.0, 0.0, 2.917], [1.594, 2.761, 2.917], [-1.593, 2.764, 4.872], [0.001, 0.002, 4.872], [1.594, 2.764, 4.872], [-3.188, 3.684, 5.505], [3.188, 3.684, 5.502], [0.0, 3.684, 5.508], [-1.594, 0.924, 7.46], [1.595, 0.924, 7.465], [0.001, 3.685, 7.469], [-0.001, 0.005, 8.091], [-1.596, 2.762, 8.092], [1.597, 2.764, 8.092], [-0.012, 0.015, 10.056], [-1.594, 2.751, 10.055], [1.609, 2.773, 10.056], [0.0, 3.688, 10.636], [-3.188, 3.687, 10.656], [-1.594, 0.926, 10.695], [-1.58, 0.911, 12.84], [1.604, 0.919, 12.947], [0.01, 3.676, 12.94], [-1.556, 0.887, 15.505], [-0.026, 3.752, 16.609], [-0.089, 1.109, 17.874], [2.3, 2.489, 17.872], [-2.499, 2.516, 18.584], [-0.862, 5.201, 20.316], [0.674, 2.54, 20.318], [-2.481, 2.486, 21.927], [2.307, 2.486, 22.819], [-0.085, 1.105, 22.83], [-0.093, 3.866, 23.886]]}, "structure_relaxed_in_r2scan": {"lattice_angstrom": [[4.783, 2.761, 0.0], [-4.783, 2.761, 0.0], [3.757, -0.174, 41.083]], "species": ["Pb", "Pb", "Pb", "Pd", "Pd", "Pd", "Ga", "Ga", "Ga", "N", "N", "N", "Ga", "Ga", "Ga", "N", "N", "N", "Ga", "Ga", "Ga", "N", "N", "N", "Ga", "Ga", "Ga", "N", "N", "N", "Ga", "Ga", "Ga", "N", "N", "N", "Ga", "Ga", "Ga", "N", "N", "N", "Ga", "Ga", "Ga", "N", "N", "N", "Ga", "Ga", "Ga", "N", "N", "N", "Ga", "Ga", "Ga", "N", "N", "N", "Pd", "Pb", "Pb", "Pb", "Pb", "Pd", "Pd", "Pb", "Pb", "Pb", "Pb", "Pd", "Pd", "Pb"], "cartesian_positions_angstrom": [[2.518, 3.988, -15.69], [-0.659, 4.08, -15.67], [0.915, 1.275, -13.608], [-1.477, 2.653, -13.262], [0.908, 4.049, -12.928], [3.29, 2.655, -12.874], [1.621, 2.807, -10.726], [-1.588, 2.757, -10.764], [-0.022, 5.471, -10.719], [1.579, 0.929, -10.123], [-0.004, 3.657, -10.021], [-1.576, 0.934, -10.024], [1.592, 0.921, -8.131], [0.002, 3.673, -8.076], [-1.587, 0.921, -8.078], [0.011, -0.001, -7.462], [-1.604, 2.766, -7.462], [1.6, 2.75, -7.462], [-1.598, 2.763, -5.505], [0.005, -0.0, -5.506], [1.596, 2.756, -5.505], [-3.188, 3.681, -4.869], [3.19, 3.681, -4.876], [0.001, 3.68, -4.876], [-3.188, 3.682, -2.917], [3.188, 3.682, -2.917], [0.0, 3.682, -2.917], [-1.594, 2.761, -2.277], [0.0, 0.0, -2.277], [1.594, 2.761, -2.277], [-1.594, 2.761, -0.32], [0.0, 0.0, -0.32], [1.594, 2.761, -0.32], [-3.188, 3.682, 0.32], [3.188, 3.682, 0.32], [0.0, 3.682, 0.32], [-3.188, 3.682, 2.277], [3.188, 3.682, 2.277], [0.0, 3.682, 2.277], [-1.594, 2.761, 2.917], [0.0, 0.0, 2.917], [1.594, 2.761, 2.917], [-1.593, 2.762, 4.874], [0.001, -0.001, 4.874], [1.595, 2.761, 4.874], [-3.187, 3.682, 5.504], [3.19, 3.682, 5.501], [0.001, 3.682, 5.506], [-1.592, 0.919, 7.458], [1.597, 0.919, 7.464], [0.003, 3.68, 7.468], [0.001, 0.001, 8.089], [-1.592, 2.757, 8.089], [1.6, 2.76, 8.09], [-0.006, 0.007, 10.054], [-1.59, 2.744, 10.055], [1.614, 2.764, 10.056], [0.006, 3.679, 10.64], [-3.182, 3.679, 10.659], [-1.588, 0.918, 10.688], [-1.545, 0.889, 12.838], [1.611, 0.902, 12.943], [-0.002, 3.674, 12.929], [-1.529, 0.886, 15.475], [-0.008, 3.706, 16.52], [-0.122, 1.128, 17.901], [2.286, 2.496, 17.848], [-2.527, 2.53, 18.563], [-0.901, 5.23, 20.336], [0.647, 2.577, 20.32], [-2.498, 2.49, 21.916], [2.305, 2.489, 22.881], [-0.093, 1.114, 22.8], [-0.094, 3.867, 23.951]]}}, {"contact_face": "(112)", "contact_strains_percent": [-2.4, -3.4], "area_angstrom2": 52.8, "formula": "Ga54N54Pb21Pd14", "electron_barrier_eV": 2.2, "hole_barrier_eV": 0.95, "interface_energy_J_per_m2": 1.46, "rough_electron_barrier_at_the_opposite_face_eV": 0.93, "k_mesh": [6, 4, 1], "largest_force_eV_per_angstrom": 0.091, "relaxation_settled": true, "thickest_mixed_layer_angstrom": 0.0, "contact_atoms": 35, "contact_atoms_over_3.6_angstrom_from_the_semiconductors": 23, "structure_from_the_learned_potential": {"lattice_angstrom": [[4.783, 2.761, 0.0], [-4.783, 8.284, 0.0], [-0.887, 2.61, 38.706]], "species": ["Pb", "Pb", "Pd", "Pd", "Pb", "Pb", "Pb", "Pb", "Pd", "Pd", "Pd", "Ga", "Ga", "Ga", "Ga", "Ga", "N", "N", "N", "Ga", "N", "N", "N", "Ga", "Ga", "Ga", "Ga", "Ga", "Ga", "N", "N", "N", "N", "N", "N", "Ga", "Ga", "Ga", "Ga", "Ga", "Ga", "N", "N", "N", "N", "N", "N", "Ga", "Ga", "Ga", "Ga", "Ga", "Ga", "N", "N", "N", "N", "N", "N", "Ga", "Ga", "Ga", "Ga", "Ga", "Ga", "N", "N", "N", "N", "N", "N", "Ga", "Ga", "Ga", "Ga", "Ga", "Ga", "N", "N", "N", "N", "N", "N", "Ga", "Ga", "Ga", "Ga", "Ga", "Ga", "N", "N", "N", "N", "N", "N", "Ga", "Ga", "Ga", "Ga", "Ga", "Ga", "N", "N", "N", "N", "N", "N", "Ga", "Ga", "Ga", "Ga", "Ga", "Ga", "N", "N", "N", "N", "N", "N", "Pd", "Pd", "Pd", "Pb", "Pb", "Pb", "Pb", "Pd", "Pb", "Pd", "Pb", "Pb", "Pd", "Pd", "Pb", "Pb", "Pb", "Pb", "Pd", "Pd", "Pb", "Pb", "Pb", "Pb"], "cartesian_positions_angstrom": [[1.188, 0.748, -15.802], [-0.364, 3.436, -15.804], [-0.752, 9.647, -15.819], [1.592, 5.586, -15.809], [-0.822, 6.902, -14.717], [2.689, 3.405, -13.787], [0.683, 9.726, -13.242], [2.373, 6.789, -13.236], [-2.04, 8.921, -13.216], [0.316, 4.832, -13.22], [0.196, 1.959, -12.723], [-1.611, 8.323, -10.805], [0.029, 5.483, -10.805], [-1.524, 2.72, -10.697], [0.003, 0.073, -10.697], [1.536, 2.722, -10.677], [-1.557, 6.461, -10.145], [0.001, 9.231, -10.089], [1.622, 6.424, -10.088], [-3.176, 5.525, -10.611], [3.138, 3.648, -10.066], [-0.006, 3.69, -9.991], [-3.181, 9.188, -9.99], [-1.573, 6.452, -8.134], [-0.006, 9.21, -8.1], [1.6, 6.43, -8.1], [3.172, 3.669, -8.076], [-0.003, 3.683, -8.053], [1.597, 0.912, -8.052], [-3.177, 5.526, -7.509], [4.772, 2.756, -7.463], [3.182, 5.511, -7.463], [0.0, 5.532, -7.47], [-1.583, 8.274, -7.47], [1.589, 2.754, -7.441], [1.6, 8.285, -5.524], [-1.588, 8.278, -5.504], [3.186, 5.521, -5.498], [-0.001, 5.528, -5.504], [-0.002, -0.004, -5.498], [1.594, 2.76, -5.487], [0.006, 9.198, -4.882], [-3.186, 9.198, -4.878], [1.593, 6.448, -4.882], [-1.597, 6.44, -4.879], [3.19, 3.681, -4.872], [-0.003, 3.684, -4.878], [0.0, 9.204, -2.917], [-3.188, 9.204, -2.917], [1.594, 6.443, -2.917], [-1.594, 6.443, -2.917], [3.188, 3.682, -2.917], [0.0, 3.682, -2.917], [1.594, 8.284, -2.277], [-1.594, 8.284, -2.277], [3.188, 5.522, -2.277], [0.0, 5.522, -2.277], [0.0, 0.0, -2.277], [1.594, 2.761, -2.277], [1.594, 8.284, -0.32], [-1.594, 8.284, -0.32], [3.188, 5.522, -0.32], [0.0, 5.522, -0.32], [0.0, 0.0, -0.32], [1.594, 2.761, -0.32], [0.0, 9.204, 0.32], [-3.188, 9.204, 0.32], [1.594, 6.443, 0.32], [-1.594, 6.443, 0.32], [3.188, 3.682, 0.32], [0.0, 3.682, 0.32], [0.0, 9.204, 2.277], [-3.188, 9.204, 2.277], [1.594, 6.443, 2.277], [-1.594, 6.443, 2.277], [3.188, 3.682, 2.277], [0.0, 3.682, 2.277], [1.594, 8.284, 2.917], [-1.594, 8.284, 2.917], [3.188, 5.522, 2.917], [0.0, 5.522, 2.917], [0.0, 0.0, 2.917], [1.594, 2.761, 2.917], [1.593, 8.287, 4.874], [-1.591, 8.285, 4.875], [3.19, 5.529, 4.875], [0.002, 5.525, 4.876], [0.001, -0.001, 4.873], [1.594, 2.762, 4.873], [-0.0, 9.205, 5.514], [-3.188, 9.202, 5.499], [1.594, 6.449, 5.508], [-1.596, 6.443, 5.506], [3.189, 3.685, 5.496], [0.002, 3.685, 5.506], [3.193, 3.687, 7.453], [-3.187, 9.198, 7.458], [-1.598, 6.44, 7.468], [1.592, 6.459, 7.47], [0.007, 3.686, 7.47], [-0.004, 9.206, 7.481], [1.607, 2.755, 8.073], [3.185, 5.528, 8.078], [4.78, 2.768, 8.091], [0.002, 5.53, 8.088], [-1.6, 8.276, 8.095], [-3.192, 5.534, 8.119], [1.638, 2.739, 10.031], [3.184, 5.526, 10.038], [-1.613, 8.25, 10.062], [0.005, 5.539, 10.055], [-0.006, 0.023, 10.061], [-3.193, 5.551, 10.104], [0.028, 3.674, 10.57], [3.186, 3.706, 10.679], [-0.039, 9.216, 10.655], [-3.188, 9.195, 10.681], [1.598, 6.462, 10.665], [-1.579, 6.424, 10.72], [3.139, 3.89, 12.84], [-1.25, 6.398, 12.846], [-3.446, 9.067, 12.833], [0.273, 3.531, 12.813], [-0.68, 9.487, 12.863], [1.77, 6.579, 12.987], [-2.849, 7.044, 14.965], [-0.033, 7.703, 15.048], [0.03, 1.366, 15.243], [2.091, 3.447, 15.359], [-0.299, 4.972, 15.821], [-1.438, 9.64, 16.786], [0.844, 2.66, 17.772], [-1.466, 6.93, 17.729], [2.767, 4.842, 17.787], [1.35, 7.6, 17.594], [-3.965, 8.183, 18.591], [-0.333, 4.798, 19.438], [-2.768, 6.111, 20.309], [-0.407, 1.994, 20.313], [-0.782, 8.217, 20.309], [2.408, 2.632, 20.336], [1.937, 6.096, 21.261], [-3.96, 8.204, 22.083]]}, "structure_relaxed_in_r2scan": {"lattice_angstrom": [[4.783, 2.761, 0.0], [-4.783, 8.284, 0.0], [-0.91, 2.586, 38.792]], "species": ["Pb", "Pb", "Pd", "Pd", "Pb", "Pb", "Pb", "Pb", "Pd", "Pd", "Pd", "Ga", "Ga", "Ga", "Ga", "Ga", "N", "N", "N", "Ga", "N", "N", "N", "Ga", "Ga", "Ga", "Ga", "Ga", "Ga", "N", "N", "N", "N", "N", "N", "Ga", "Ga", "Ga", "Ga", "Ga", "Ga", "N", "N", "N", "N", "N", "N", "Ga", "Ga", "Ga", "Ga", "Ga", "Ga", "N", "N", "N", "N", "N", "N", "Ga", "Ga", "Ga", "Ga", "Ga", "Ga", "N", "N", "N", "N", "N", "N", "Ga", "Ga", "Ga", "Ga", "Ga", "Ga", "N", "N", "N", "N", "N", "N", "Ga", "Ga", "Ga", "Ga", "Ga", "Ga", "N", "N", "N", "N", "N", "N", "Ga", "Ga", "Ga", "Ga", "Ga", "Ga", "N", "N", "N", "N", "N", "N", "Ga", "Ga", "Ga", "Ga", "Ga", "Ga", "N", "N", "N", "N", "N", "N", "Pd", "Pd", "Pd", "Pb", "Pb", "Pb", "Pb", "Pd", "Pb", "Pd", "Pb", "Pb", "Pd", "Pd", "Pb", "Pb", "Pb", "Pb", "Pd", "Pd", "Pb", "Pb", "Pb", "Pb"], "cartesian_positions_angstrom": [[1.183, 0.758, -15.855], [-0.351, 3.45, -15.89], [-0.764, 9.685, -15.822], [1.634, 5.558, -15.85], [-0.812, 6.906, -14.829], [2.668, 3.378, -13.748], [0.61, 9.715, -13.216], [2.35, 6.699, -13.236], [-2.068, 8.868, -13.222], [0.252, 4.837, -13.237], [0.156, 1.949, -12.73], [-1.614, 8.33, -10.816], [0.031, 5.482, -10.82], [-1.523, 2.719, -10.72], [-0.001, 0.082, -10.714], [1.536, 2.724, -10.717], [-1.551, 6.467, -10.135], [0.002, 9.232, -10.081], [1.62, 6.429, -10.083], [-3.171, 5.532, -10.589], [3.137, 3.652, -10.053], [-0.002, 3.696, -9.992], [-3.178, 9.192, -9.988], [-1.566, 6.457, -8.138], [-0.002, 9.216, -8.105], [1.604, 6.433, -8.108], [3.173, 3.672, -8.088], [0.002, 3.686, -8.067], [1.599, 0.918, -8.063], [-3.171, 5.531, -7.5], [4.775, 2.76, -7.455], [3.185, 5.515, -7.456], [0.004, 5.536, -7.464], [-1.579, 8.279, -7.463], [1.59, 2.758, -7.434], [1.601, 8.287, -5.525], [-1.587, 8.279, -5.506], [3.186, 5.521, -5.501], [0.0, 5.529, -5.506], [-0.002, -0.003, -5.501], [1.595, 2.761, -5.49], [0.007, 9.2, -4.878], [-3.185, 9.199, -4.874], [1.595, 6.45, -4.878], [-1.594, 6.442, -4.875], [3.191, 3.683, -4.868], [-0.002, 3.686, -4.874], [0.0, 9.204, -2.917], [-3.188, 9.204, -2.917], [1.594, 6.443, -2.917], [-1.594, 6.443, -2.917], [3.188, 3.682, -2.917], [0.0, 3.682, -2.917], [1.594, 8.284, -2.277], [-1.594, 8.284, -2.277], [3.188, 5.522, -2.277], [0.0, 5.522, -2.277], [0.0, 0.0, -2.277], [1.594, 2.761, -2.277], [1.594, 8.284, -0.32], [-1.594, 8.284, -0.32], [3.188, 5.522, -0.32], [0.0, 5.522, -0.32], [0.0, 0.0, -0.32], [1.594, 2.761, -0.32], [0.0, 9.204, 0.32], [-3.188, 9.204, 0.32], [1.594, 6.443, 0.32], [-1.594, 6.443, 0.32], [3.188, 3.682, 0.32], [0.0, 3.682, 0.32], [0.0, 9.204, 2.277], [-3.188, 9.204, 2.277], [1.594, 6.443, 2.277], [-1.594, 6.443, 2.277], [3.188, 3.682, 2.277], [0.0, 3.682, 2.277], [1.594, 8.284, 2.917], [-1.594, 8.284, 2.917], [3.188, 5.522, 2.917], [0.0, 5.522, 2.917], [0.0, 0.0, 2.917], [1.594, 2.761, 2.917], [1.592, 8.288, 4.877], [-1.593, 8.283, 4.877], [3.188, 5.529, 4.876], [-0.0, 5.525, 4.878], [-0.001, -0.0, 4.874], [1.594, 2.763, 4.876], [-0.002, 9.207, 5.51], [-3.188, 9.204, 5.495], [1.593, 6.45, 5.504], [-1.595, 6.443, 5.506], [3.19, 3.687, 5.495], [0.001, 3.685, 5.504], [3.193, 3.692, 7.451], [-3.186, 9.198, 7.451], [-1.599, 6.442, 7.469], [1.59, 6.46, 7.467], [0.006, 3.688, 7.468], [-0.006, 9.209, 7.478], [1.606, 2.755, 8.064], [3.184, 5.533, 8.079], [4.78, 2.773, 8.087], [0.002, 5.53, 8.09], [-1.601, 8.28, 8.094], [-3.195, 5.535, 8.11], [1.641, 2.738, 10.016], [3.176, 5.531, 10.04], [-1.612, 8.248, 10.066], [0.0, 5.542, 10.059], [-0.007, 0.032, 10.057], [-3.198, 5.555, 10.094], [0.032, 3.67, 10.57], [3.182, 3.711, 10.664], [-0.042, 9.224, 10.656], [-3.187, 9.199, 10.688], [1.593, 6.472, 10.673], [-1.587, 6.424, 10.696], [3.153, 3.95, 12.835], [-1.274, 6.299, 12.833], [-3.424, 9.027, 12.83], [0.354, 3.488, 12.782], [-0.67, 9.572, 12.845], [1.778, 6.645, 12.977], [-2.8, 7.027, 14.965], [-0.021, 7.748, 14.992], [0.013, 1.436, 15.208], [2.114, 3.433, 15.4], [-0.232, 5.038, 15.778], [-1.446, 9.621, 16.835], [0.831, 2.622, 17.83], [-1.473, 6.901, 17.714], [2.767, 4.812, 17.819], [1.349, 7.555, 17.63], [-4.007, 8.127, 18.582], [-0.354, 4.782, 19.442], [-2.789, 6.13, 20.306], [-0.416, 1.926, 20.362], [-0.79, 8.222, 20.335], [2.38, 2.613, 20.402], [1.928, 6.074, 21.263], [-3.955, 8.188, 22.117]]}}, {"contact_face": "(101)", "contact_strains_percent": [1.3, -3.6], "area_angstrom2": 61.6, "formula": "Ga63N63Pb24Pd14", "electron_barrier_eV": 2.0, "hole_barrier_eV": 1.15, "interface_energy_J_per_m2": 1.47, "rough_electron_barrier_at_the_opposite_face_eV": 0.67, "k_mesh": [6, 2, 1], "largest_force_eV_per_angstrom": 0.082, "relaxation_settled": true, "thickest_mixed_layer_angstrom": 0.0, "contact_atoms": 38, "contact_atoms_over_3.6_angstrom_from_the_semiconductors": 24, "structure_from_the_learned_potential": {"lattice_angstrom": [[4.783, 2.761, 0.0], [-7.971, 8.284, 0.0], [-3.004, 4.182, 38.023]], "species": ["Pb", "Pb", "Pd", "Pd", "Pb", "Pb", "Pb", "Pb", "Pd", "Pb", "Pb", "Pd", "Pd", "Ga", "Ga", "Ga", "Ga", "Ga", "Ga", "N", "N", "N", "N", "Ga", "N", "N", "N", "Ga", "Ga", "Ga", "Ga", "Ga", "Ga", "Ga", "N", "N", "N", "N", "N", "N", "N", "Ga", "Ga", "Ga", "Ga", "Ga", "Ga", "Ga", "N", "N", "N", "N", "N", "N", "N", "Ga", "Ga", "Ga", "Ga", "Ga", "Ga", "Ga", "N", "N", "N", "N", "N", "N", "N", "Ga", "Ga", "Ga", "Ga", "Ga", "Ga", "Ga", "N", "N", "N", "N", "N", "N", "N", "Ga", "Ga", "Ga", "Ga", "Ga", "Ga", "Ga", "N", "N", "N", "N", "N", "N", "N", "Ga", "Ga", "Ga", "Ga", "Ga", "Ga", "Ga", "N", "N", "N", "N", "N", "N", "N", "Ga", "Ga", "Ga", "Ga", "Ga", "Ga", "Ga", "N", "N", "N", "N", "N", "N", "N", "Ga", "Ga", "Ga", "Ga", "Ga", "Ga", "Ga", "N", "N", "N", "N", "N", "N", "N", "Pd", "Pb", "Pb", "Pb", "Pd", "Pd", "Pb", "Pb", "Pb", "Pd", "Pd", "Pb", "Pb", "Pb", "Pb", "Pd", "Pd", "Pb", "Pb", "Pb", "Pb", "Pd", "Pd", "Pb", "Pb"], "cartesian_positions_angstrom": [[-2.26, 9.845, -16.164], [1.737, 5.728, -16.123], [-4.545, 5.678, -15.796], [-0.634, 1.421, -15.664], [-1.77, 6.316, -15.51], [2.177, 2.017, -15.205], [-4.291, 7.731, -13.485], [-0.411, 3.452, -13.499], [-1.582, 8.591, -13.48], [-3.182, 10.978, -13.31], [-3.878, 4.209, -13.295], [2.319, 4.156, -12.993], [-1.682, 5.913, -12.712], [-1.593, 8.277, -10.895], [1.624, 2.847, -10.816], [-1.637, 2.692, -10.761], [-3.158, 5.519, -10.624], [-0.06, 5.512, -10.627], [0.011, 0.014, -10.545], [1.626, 0.975, -10.126], [-4.79, 6.424, -10.092], [-3.163, 9.193, -10.082], [-0.033, 3.651, -10.092], [-4.766, 8.274, -10.689], [-3.208, 3.65, -10.058], [-1.603, 6.491, -9.986], [3.198, 3.67, -9.981], [-0.01, 3.664, -8.108], [-4.794, 6.429, -8.11], [-3.168, 9.188, -8.099], [-3.191, 3.667, -8.079], [1.612, 0.943, -8.106], [-1.596, 6.453, -8.039], [3.183, 3.682, -8.044], [-4.778, 8.28, -7.496], [-0.002, 5.504, -7.469], [0.02, -0.005, -7.489], [-3.2, 5.514, -7.473], [-1.597, 2.762, -7.454], [1.584, 2.761, -7.462], [-1.59, 8.288, -7.448], [-4.78, 8.283, -5.514], [-3.193, 5.52, -5.503], [-1.592, 8.287, -5.49], [-1.593, 2.764, -5.494], [0.001, 5.516, -5.501], [0.008, -0.002, -5.511], [1.591, 2.759, -5.498], [-6.372, 9.201, -4.883], [-4.781, 6.447, -4.878], [-3.192, 9.204, -4.881], [-3.192, 3.68, -4.878], [-1.595, 6.439, -4.882], [3.192, 3.678, -4.885], [0.0, 3.68, -4.874], [-6.377, 9.204, -2.917], [-4.783, 6.443, -2.917], [-3.188, 9.204, -2.917], [-3.188, 3.682, -2.917], [-1.594, 6.443, -2.917], [3.188, 3.682, -2.917], [0.0, 3.682, -2.917], [-4.783, 8.284, -2.277], [-3.188, 5.522, -2.277], [-1.594, 8.284, -2.277], [-1.594, 2.761, -2.277], [0.0, 5.522, -2.277], [0.0, 0.0, -2.277], [1.594, 2.761, -2.277], [-4.783, 8.284, -0.32], [-3.188, 5.522, -0.32], [-1.594, 8.284, -0.32], [-1.594, 2.761, -0.32], [0.0, 5.522, -0.32], [0.0, 0.0, -0.32], [1.594, 2.761, -0.32], [-6.377, 9.204, 0.32], [-4.783, 6.443, 0.32], [-3.188, 9.204, 0.32], [-3.188, 3.682, 0.32], [-1.594, 6.443, 0.32], [3.188, 3.682, 0.32], [0.0, 3.682, 0.32], [-6.377, 9.204, 2.277], [-4.783, 6.443, 2.277], [-3.188, 9.204, 2.277], [-3.188, 3.682, 2.277], [-1.594, 6.443, 2.277], [3.188, 3.682, 2.277], [0.0, 3.682, 2.277], [-4.783, 8.284, 2.917], [-3.188, 5.522, 2.917], [-1.594, 8.284, 2.917], [-1.594, 2.761, 2.917], [0.0, 5.522, 2.917], [0.0, 0.0, 2.917], [1.594, 2.761, 2.917], [-4.78, 8.289, 4.875], [-3.192, 5.526, 4.872], [-1.597, 8.29, 4.877], [-1.594, 2.765, 4.869], [-0.001, 5.527, 4.873], [0.006, -0.001, 4.878], [1.597, 2.759, 4.871], [-6.373, 9.204, 5.518], [-4.785, 6.45, 5.509], [-3.191, 9.205, 5.525], [-3.188, 3.685, 5.499], [-1.6, 6.448, 5.501], [3.192, 3.682, 5.494], [0.004, 3.682, 5.493], [3.197, 3.685, 7.445], [0.004, 3.682, 7.447], [-1.607, 6.449, 7.458], [-3.19, 3.687, 7.458], [-4.787, 6.454, 7.469], [-6.361, 9.204, 7.483], [-3.196, 9.205, 7.495], [-0.01, 5.524, 8.054], [-1.59, 2.759, 8.064], [-3.201, 5.527, 8.089], [1.604, 2.772, 8.082], [-1.592, 8.288, 8.097], [0.003, 0.012, 8.098], [-4.783, 8.277, 8.152], [-0.029, 5.518, 10.004], [-1.572, 2.75, 10.023], [1.622, 2.807, 10.04], [-3.224, 5.518, 10.056], [0.007, 0.049, 10.055], [-1.571, 8.284, 10.057], [-4.786, 8.264, 10.154], [-3.197, 3.653, 10.575], [-0.002, 3.696, 10.622], [-1.621, 6.436, 10.625], [-3.167, 9.225, 10.638], [1.605, 0.966, 10.69], [3.21, 3.699, 10.716], [-4.788, 6.412, 10.788], [-0.229, 3.826, 12.744], [1.647, 5.987, 12.827], [-2.867, 9.563, 12.869], [-1.824, 6.361, 12.925], [3.396, 3.727, 12.944], [-4.848, 5.953, 12.991], [1.488, 1.636, 12.94], [-4.728, 7.953, 15.016], [-0.687, 3.862, 15.358], [2.066, 4.631, 15.573], [-1.878, 8.706, 15.518], [0.558, 7.295, 15.688], [4.417, 3.076, 15.679], [1.619, 2.287, 17.279], [-2.357, 6.496, 17.333], [-3.836, 9.109, 17.598], [0.129, 5.021, 17.778], [-5.827, 7.021, 18.118], [-1.915, 2.906, 18.202], [4.343, 3.154, 19.5], [0.285, 7.334, 19.683], [-5.668, 9.374, 19.935], [-1.723, 5.29, 20.051], [-3.18, 7.865, 20.414], [0.797, 3.73, 20.338]]}, "structure_relaxed_in_r2scan": {"lattice_angstrom": [[4.783, 2.761, 0.0], [-7.971, 8.284, 0.0], [-2.943, 4.182, 38.036]], "species": ["Pb", "Pb", "Pd", "Pd", "Pb", "Pb", "Pb", "Pb", "Pd", "Pb", "Pb", "Pd", "Pd", "Ga", "Ga", "Ga", "Ga", "Ga", "Ga", "N", "N", "N", "N", "Ga", "N", "N", "N", "Ga", "Ga", "Ga", "Ga", "Ga", "Ga", "Ga", "N", "N", "N", "N", "N", "N", "N", "Ga", "Ga", "Ga", "Ga", "Ga", "Ga", "Ga", "N", "N", "N", "N", "N", "N", "N", "Ga", "Ga", "Ga", "Ga", "Ga", "Ga", "Ga", "N", "N", "N", "N", "N", "N", "N", "Ga", "Ga", "Ga", "Ga", "Ga", "Ga", "Ga", "N", "N", "N", "N", "N", "N", "N", "Ga", "Ga", "Ga", "Ga", "Ga", "Ga", "Ga", "N", "N", "N", "N", "N", "N", "N", "Ga", "Ga", "Ga", "Ga", "Ga", "Ga", "Ga", "N", "N", "N", "N", "N", "N", "N", "Ga", "Ga", "Ga", "Ga", "Ga", "Ga", "Ga", "N", "N", "N", "N", "N", "N", "N", "Ga", "Ga", "Ga", "Ga", "Ga", "Ga", "Ga", "N", "N", "N", "N", "N", "N", "N", "Pd", "Pb", "Pb", "Pb", "Pd", "Pd", "Pb", "Pb", "Pb", "Pd", "Pd", "Pb", "Pb", "Pb", "Pb", "Pd", "Pd", "Pb", "Pb", "Pb", "Pb", "Pd", "Pd", "Pb", "Pb"], "cartesian_positions_angstrom": [[-2.281, 9.852, -16.183], [1.694, 5.741, -16.103], [-4.542, 5.7, -15.802], [-0.7, 1.43, -15.652], [-1.78, 6.324, -15.53], [2.123, 2.033, -15.146], [-4.298, 7.748, -13.493], [-0.478, 3.45, -13.507], [-1.589, 8.616, -13.448], [-3.231, 10.984, -13.322], [-3.896, 4.268, -13.293], [2.251, 4.153, -12.997], [-1.675, 5.949, -12.712], [-1.584, 8.274, -10.866], [1.622, 2.858, -10.827], [-1.631, 2.694, -10.794], [-3.157, 5.516, -10.651], [-0.052, 5.515, -10.646], [0.012, 0.021, -10.58], [1.629, 0.979, -10.129], [-4.784, 6.428, -10.089], [-3.156, 9.197, -10.086], [-0.031, 3.661, -10.089], [-4.763, 8.281, -10.713], [-3.2, 3.653, -10.061], [-1.603, 6.486, -9.985], [3.203, 3.673, -9.987], [-0.009, 3.668, -8.114], [-4.788, 6.432, -8.115], [-3.169, 9.193, -8.108], [-3.187, 3.668, -8.089], [1.613, 0.945, -8.12], [-1.596, 6.451, -8.043], [3.185, 3.684, -8.056], [-4.776, 8.284, -7.494], [0.0, 5.508, -7.463], [0.023, -0.002, -7.485], [-3.198, 5.514, -7.465], [-1.595, 2.764, -7.45], [1.586, 2.762, -7.46], [-1.589, 8.292, -7.448], [-4.781, 8.285, -5.518], [-3.194, 5.52, -5.501], [-1.593, 8.289, -5.493], [-1.593, 2.763, -5.495], [0.002, 5.516, -5.5], [0.009, -0.002, -5.513], [1.591, 2.758, -5.5], [-6.372, 9.201, -4.88], [-4.782, 6.449, -4.877], [-3.191, 9.205, -4.881], [-3.19, 3.681, -4.874], [-1.595, 6.441, -4.88], [3.192, 3.678, -4.883], [0.002, 3.68, -4.871], [-6.377, 9.204, -2.917], [-4.783, 6.443, -2.917], [-3.188, 9.204, -2.917], [-3.188, 3.682, -2.917], [-1.594, 6.443, -2.917], [3.188, 3.682, -2.917], [0.0, 3.682, -2.917], [-4.783, 8.284, -2.277], [-3.188, 5.522, -2.277], [-1.594, 8.284, -2.277], [-1.594, 2.761, -2.277], [0.0, 5.522, -2.277], [0.0, 0.0, -2.277], [1.594, 2.761, -2.277], [-4.783, 8.284, -0.32], [-3.188, 5.522, -0.32], [-1.594, 8.284, -0.32], [-1.594, 2.761, -0.32], [0.0, 5.522, -0.32], [0.0, 0.0, -0.32], [1.594, 2.761, -0.32], [-6.377, 9.204, 0.32], [-4.783, 6.443, 0.32], [-3.188, 9.204, 0.32], [-3.188, 3.682, 0.32], [-1.594, 6.443, 0.32], [3.188, 3.682, 0.32], [0.0, 3.682, 0.32], [-6.377, 9.204, 2.277], [-4.783, 6.443, 2.277], [-3.188, 9.204, 2.277], [-3.188, 3.682, 2.277], [-1.594, 6.443, 2.277], [3.188, 3.682, 2.277], [0.0, 3.682, 2.277], [-4.783, 8.284, 2.917], [-3.188, 5.522, 2.917], [-1.594, 8.284, 2.917], [-1.594, 2.761, 2.917], [0.0, 5.522, 2.917], [0.0, 0.0, 2.917], [1.594, 2.761, 2.917], [-4.783, 8.289, 4.878], [-3.194, 5.527, 4.874], [-1.599, 8.29, 4.88], [-1.596, 2.765, 4.871], [-0.004, 5.528, 4.874], [0.004, -0.001, 4.88], [1.595, 2.759, 4.874], [-6.375, 9.205, 5.519], [-4.787, 6.451, 5.51], [-3.193, 9.207, 5.525], [-3.19, 3.686, 5.498], [-1.601, 6.449, 5.5], [3.19, 3.683, 5.494], [0.002, 3.684, 5.492], [3.194, 3.687, 7.445], [0.0, 3.685, 7.445], [-1.611, 6.451, 7.457], [-3.194, 3.688, 7.457], [-4.791, 6.457, 7.471], [-6.365, 9.207, 7.485], [-3.199, 9.208, 7.496], [-0.015, 5.528, 8.055], [-1.593, 2.761, 8.063], [-3.204, 5.527, 8.089], [1.6, 2.777, 8.082], [-1.595, 8.29, 8.097], [0.001, 0.015, 8.103], [-4.785, 8.282, 8.157], [-0.041, 5.521, 10.007], [-1.573, 2.752, 10.022], [1.614, 2.813, 10.04], [-3.227, 5.522, 10.056], [-0.004, 0.056, 10.063], [-1.578, 8.284, 10.058], [-4.794, 8.27, 10.159], [-3.202, 3.653, 10.578], [-0.01, 3.702, 10.624], [-1.629, 6.442, 10.636], [-3.17, 9.23, 10.655], [1.598, 0.974, 10.704], [3.199, 3.705, 10.719], [-4.792, 6.418, 10.769], [-0.263, 3.853, 12.75], [1.656, 5.964, 12.808], [-2.84, 9.589, 12.858], [-1.847, 6.356, 12.938], [3.39, 3.717, 12.944], [-4.848, 5.978, 12.954], [1.463, 1.668, 12.935], [-4.712, 7.942, 14.961], [-0.628, 3.868, 15.366], [2.107, 4.622, 15.609], [-1.824, 8.62, 15.443], [0.581, 7.245, 15.661], [4.424, 3.05, 15.666], [1.645, 2.234, 17.261], [-2.381, 6.476, 17.292], [-3.832, 9.057, 17.504], [0.095, 5.115, 17.773], [-5.832, 6.987, 18.081], [-1.92, 2.929, 18.2], [4.348, 3.158, 19.448], [0.26, 7.34, 19.725], [-5.644, 9.378, 19.929], [-1.748, 5.304, 20.063], [-3.184, 7.87, 20.393], [0.8, 3.739, 20.303]]}}], "notes_on_the_results": {"notes": ["the search could add or remove atoms at the chemical potentials given, as if from a reservoir, and the interface energy includes what that gained; had the two crystals been their only source, with pure elements left over, the same cells would give 1.53 J/m², or less if those elements reacted in turn"]}, "run_times": ["structure search with the learned potential PET-MAD, 3 runs (74 to 164 atoms): 406 to 727 s each on 16 vCPUs (AMD EPYC).", "r²SCAN relaxation in our DFT code, 3 runs (74 to 164 atoms): 117 to 454 s each on 16 vCPUs (AMD EPYC, Intel Xeon).", "r²SCAN single point in our DFT code (74 atoms): 317 s on 16 vCPUs (Intel Xeon).", "r²SCAN single point in our DFT code, 2 runs (143 to 164 atoms): 158 to 266 s each on 16 vCPUs (AMD EPYC)."]}